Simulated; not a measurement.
{"formula": "Sr2NbMoO6", "space_group": "P2_1/c", "property": "orbital make-up of the electronic states", "method": {"name": "r²SCAN+U (U = 2.7 eV on Mo), with Löwdin's projections of the states", "program": "our DFT code", "known_error": "In our tests on eleven compounds of Cr to Ni, VASP's U, which acts on other orbitals than our DFT code's, gave the d states 1 to 9 points more of the valence edge, in one made the lowest empty state another band's, and moved the d states' centre up by up to 0.4 eV and the anion's p down by up to 0.6 in the five where those were compared, while another choice of orbitals often changes a share by 10 to 60% of itself."}, "notes": ["Our DFT code projects the states on free atoms' orbitals, made orthogonal by Löwdin's method, and our own script averages over energy, so counts and shares are approximate.", "A shell's centre is the mean energy of the middle 80% of its filled states, over all its element's atoms, and its marks are the means around their 10% and 90% points. Its count includes its share of the bonds, so a formally empty shell has one too.", "What a shell has below the lowest energy that is counted, as in the 2s bands of N, O and F, is left out, so its count can be short.", "Energies are from the valence-band top, and states are counted down to −12 eV. A shell may have gaps between its marks, so its centre is a mean and needn't be a level. Weight in a distant band can pull a mark far out, and the centre too.", "The U lowers the filled states of the shell that it acts on and raises the empty ones, so these figures depend on its size.", "The shares of the highest filled and the lowest empty state are means over any states that are degenerate with them. Those within 0.3 eV can differ, since a flatter band nearby can outweigh that state.", "The rest of the states lies in shells that aren't named, such as most elements' outer s, or in no orbital, as between the atoms. Most metals' empty p shells aren't projected on, so their neighbours' counts and shares take in part of that weight.", "The empty d shell of Sr is projected on for the shares, and not for the counts.", "The d shell of Sr is wide enough to take in part of the neighbours' states, so its weight in the filled states can be too high.", "The remaining notes are on the crystal's structure and ground state.", "The gap in r²SCAN+U may be too narrow, but a U on Mo or W can also open a gap in a crystal that is really a metal.", "r²SCAN+U can choose the wrong magnetic order, or give one to a crystal that really has none."], "caution": "The crystal's structure or ground state is in some doubt; see the notes after the results.", "values": {"filled_shells": {"Nb 4d": {"electrons_per_atom": 2.6, "centre_eV": -5.38, "lower_mark_eV": -6.4, "upper_mark_eV": -2.9}, "Mo 4d": {"electrons_per_atom": 4.1, "centre_eV": -3.24, "lower_mark_eV": -6.1, "upper_mark_eV": -0.4}, "O 2p": {"electrons_per_atom": 5.1, "centre_eV": -3.96, "lower_mark_eV": -6.0, "upper_mark_eV": -2.3}}, "shares_within_0.3_eV_of_the_valence_band_top_percent": {"Mo 4d": 54, "O 2p": 42, "Sr 4d": 2, "Nb 4d": 1, "the rest": 2}, "shares_within_0.3_eV_of_the_conduction_band_bottom_percent": {"Nb 4d": 59, "Mo 4d": 26, "O 2p": 9, "Sr 4d": 4, "the rest": 2}, "shares_of_the_highest_filled_state_percent": {"Mo 4d": 53, "O 2p": 44, "Sr 4d": 1, "Nb 4d": 1, "the rest": 1}, "shares_of_the_lowest_empty_state_percent": {"Nb 4d": 59, "Mo 4d": 29, "O 2p": 6, "Sr 4d": 4, "the rest": 2}}, "structure": {"cell": {"a": 5.701, "b": 5.706, "c": 9.868, "beta": 125.21}, "sites": [["Sr", "4e", 0.2468, 0.0238, 0.7503], ["Nb", "2a", 0, 0, 0], ["Mo", "2d", 0.5, 0, 0.5], ["O", "4e", 0.1796, 0.2255, 0.469], ["O", "4e", 0.244, 0.7117, 0.4704], ["O", "4e", 0.3009, 0.0109, 0.2428]], "relaxed_in": "r²SCAN+U (U = 2.7 eV on Mo)", "starting_structure": "a calculated one from the Alexandria database"}, "ground_state": {"method": "r²SCAN+U", "program": "our DFT code", "energy_above_hull_meV_per_atom": 0, "magnetic_order": "antiferromagnetic"}, "notes_on_the_results": {"notes": ["The remaining notes are on the crystal's structure and ground state.", "The lowest calculated mixture of competing phases rests on the fitted energy of Mo, with which that metal's compounds are usually off by 0.1 eV for each of its atoms, and seldom by over 0.3. Alloys and other metal-rich compounds of Mo are left out in r²SCAN+U, and one of them might lower the mixture."]}, "run_times": {"this_property": ["Our DFT code, r²SCAN+U single point with density of states, 2 runs (20 atoms, 75 k-points, 700-point k-mesh for the density of states, spin-polarised): 2.4 to 2.5 min each on 16 vCPUs (AMD EPYC).", "Of these, the runs added for the analysis of the shells (methods run: r²SCAN+U) used 40 vCPU-minutes.", "Of these, the runs added for the analysis of the band edges (methods run: r²SCAN+U) used 38 vCPU-minutes.", "A calculation may also rest on runs that weren't added for it."]}}